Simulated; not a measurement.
{"title": "A matched pair for the selective deposition of Ru: Ru(EtCp)₂, with hexyne as the inhibitor, on Mo(110) and on SiOCH", "precursor": "Ru(EtCp)₂ [bis(ethylcyclopentadienyl)ruthenium]", "inhibitor": "hexyne [3-hexyne]", "co-reactant": "H₂ [hydrogen]", "series": ["Selective deposition: Ru(EtCp)₂ [bis(ethylcyclopentadienyl)ruthenium], after hexyne [3-hexyne], on two surfaces. The first is each member in turn, and the second is methylated amorphous SiO₂ (a model of SiOCH), with 2.8 Si–CH₃ and 1.4 OH per nm²", "Selective deposition: Ru(EtCp)₂ [bis(ethylcyclopentadienyl)ruthenium], after each inhibitor, on two surfaces. The first is bare Mo(110), and the second is methylated amorphous SiO₂ (a model of SiOCH), with 2.8 Si–CH₃ and 1.4 OH per nm²"], "method": "Plane-wave PAW DFT, on periodic slabs. Learned potentials quenched any glass and proposed the poses and paths, and r²SCAN+rVV10 refined the lowest, so it gives the structures, bond lengths and charges. The other functionals' energies are single points on those structures, with hybrids only where the slab has a gap. A lower pose or path may exist, and only a few sorts of first reaction were searched. On a layer those were up to three sorts at what is left of the surface, and one attack on the inhibitor.", "known_errors": "Such calculations failed our test of whether they predict a measured selectivity. A kinetic rule, which we fixed beforehand, turned their energies into a call of growth on one surface, on the other, or with no selectivity. It was right for 22 of 50 published cases (44%), where always saying “no selectivity” is right for 25. Of the 25 selective cases it got 6 and had 3 backwards, and it called 9 of the other 25 selective. Where all the functionals agreed it was right for 19 of 38. On 24 further cases it got 11, as does that same guess. This tests the slabs, the energies and that rule together, and says nothing of any one energy's accuracy. The simpler comparisons of rates that are given here weren't tested themselves, and neither they nor the methods' agreement should be read as a forecast of whether or where a film grows. Each surface is one small, ideal patch, which is taken to stay as it is. A rate is that of the most reactive site that was found, however scarce, so a face with few such sites can seem as reactive as one with many. Steps, grain boundaries, dirt, later reactions, the precursor's decomposition in the gas and the growth of nuclei are left out, so a ratio of first steps' rates isn't a film's selectivity. This method's transition states missed our check against measurements: r²SCAN+rVV10 put 18 of 19, mostly of small molecules on silicon and metals, lower against the gas than experiments do, and was off by 0.38 eV on average (76% of their mean size, or 3.7 decades in a rate at 250 °C), and rev-vdW-DF2 by 0.30 eV (59%). A second check judged r²SCAN+rVV10's mean errors by pass marks that we fixed beforehand. Its measurements are mostly of small molecules, and its desorptions mostly of weakly bound ones, near 200 K. The 55 free-energy barriers to desorption from metals were 22% off, mostly too high, which passes, but is no better than guessing one value for all (rev-vdW-DF2 was 30% off, mostly too low, and misses). Without Au and Ag r²SCAN+rVV10's error is 32%, which would miss. The 31 on bare oxides and graphite were 18% off, which passes (rev-vdW-DF2 was 29% off, and misses). The 20 prefactors of desorption were 1.5 decades off, mostly too high, which only just passes, but is no better than guessing one value for all. The 16 free-energy barriers to a first reaction on metals were 26% off, mostly too low, which misses (rev-vdW-DF2 was 26% off, mostly too low, and misses). The 14 free-energy barriers to a layer's decomposition on metals were 51% off, mostly too high, which misses, and is no better than guessing one value for all (rev-vdW-DF2 was 50% off, and misses). The worst was four times too high, in a perfect layer that left its fragments no free site, and 3 more layers gave no value. The 10 chances that a precursor reacts at a collision were 4.2 decades off, too high in 8, which misses, and is no better than guessing one value for all (rev-vdW-DF2 was 4.0 decades off, too high in 8, and misses). About half of those references are our estimates from the dose that saturates a face, whereas the calculation is for its best site. The 12 chances that H₂ or CH₄ reacts at a collision with a metal were 1.6 decades off, too high in 12, which passes (rev-vdW-DF2 was 1.0 decades off, too high in 10, and passes). The 43 full layers' densities were 27% off, which misses. On metals the outcome was right for 42 of 43 molecules that react on heating, and 18 of 27 that leave whole, which misses. Another 5 of its slowest cases hadn't ended. No rate was checked for a precursor of Mo, Ru or Hf, on a native oxide, or for any precursor on a layer. The SiOCH slab may not be in its lowest form. ", "definitions": "Energies are electronic ones, in eV, with no zero-point term. A binding energy, a top and a reaction energy count from the surface and the molecule apart, and are negative where they lie lower. A reaction's top is its highest saddle, or what stands in for one, and its products may lie higher still. Its barrier is that top above the whole molecule's bound state, as it's given. No barrier was searched between that state and the gas or a path's start, so the desorption barrier is taken as the binding's size. A reaction's values are those of the site where its path was followed, and its product may lie lower at another. A table of the fastest reaction's rates takes each method's own fastest at each temperature. But on a layer each reaction's way in from the gas was followed too, and gives the top where it's the harder step. A layer's loss counts from the intact layer, with any co-reactant apart. It's that of one of the better-held molecules, so a weaker one may go sooner, and the last ones later. A method that has no value for it is given r²SCAN+rVV10's in the fates. Those and the uptakes are a freshly dosed layer's, before any co-reactant. A star marks what is bound to the surface, and ·H a molecule or ligand that has taken up a hydrogen.", "rates": {"about": "Rates are by transition-state theory, from each named method's energies on r²SCAN+rVV10's structures, with a value for each temperature. The spread is the range of the methods' logarithms. rev-vdW-DF2 and optB88-vdW are close kin, so their agreement shows little. Gases are ideal, with their translation, rigid rotation, symmetry number and spin. Calculated vibrations are r²SCAN+rVV10's harmonic ones, of the whole molecule and of the surface's light atoms that it engages. A small imaginary one counts as real, and any under 50 cm⁻¹ is raised to that. Estimated vibrations come from a rule of ours, which turns a gas's rigid motions into soft vibrations and is fitted to calculated ones, so their prefactors are only typical ones. On 919 calculated states, most of them outside that fit, it misses the free energy's thermal part by 12% on average (about 13-fold in a rate at 280 °C), and by far more with bulky ligands, so it's shifted to match a like calculated state where there is one. For a bulky precursor that is bonded or reacting on an insulator's layer, that shift instead comes from fits of ours to how tightly its structure is held, made on about 4,000 calculated states. With each face left out in turn, they miss those states' thermal part by 5% on average (about threefold in a rate at 250 °C). They're less sure in the most crowded states, and at a top that is no saddle. On a conductor's layer the same fits are used, and are less sure, since they were made on insulators. They're corrected there by half of their mean miss on the clean face, for that precursor or else for others. Every site is taken to cover 0.2 nm², to match the calculated one, to ignore its neighbours and to trap each molecule that strikes it while it's empty. Desorption follows from that by detailed balance. “At once” marks a constant over kT/h, about 10¹³ s⁻¹, where this theory fails and no spread is given. A reaction's rate is how fast an unreacted site is converted for good, if that were its only reaction. A product can fall back until its by-product leaves, or until a further step uses it up, which is assumed to take a second. Only the time that a site spends unreacted is counted, so a rate can exceed that step's. A layer's group that leaves as a molecule counts as lost only once it's in the gas. An H atom that splits off an arriving molecule on a metal is assumed not to return. The rate includes the wait for a molecule, so it can't exceed the collisions, and methods that all reach that limit may still differ on the barrier. Tunnelling, other conformers and a weakly bound molecule's free gliding are left out, so the spread isn't the whole error. These are single steps on an ideal face, and not rates of growth.", "celsius": [150, 250, 350], "pressures_Pa": {"precursor": 10, "inhibitor": 100, "co-reactant": 100}}, "surfaces": {"Mo(110)": {"is": "bare Mo(110)", "work_function_eV": {"r²SCAN+rVV10": 4.74}}, "SiOCH": {"is": "methylated amorphous SiO₂ (a model of SiOCH), with 2.8 Si–CH₃ and 1.4 OH per nm²", "note": "This is one patch of 1.5 nm² of one glass, whose sites differ from each other and from other patches'. It has strained small rings, and hollows about 5 Å deep. Its methyls are all on top, where a real low-k film also has them inside, and often pores.", "slab's_band_edges_from_the_vacuum_eV": {"r²SCAN+rVV10": {"highest_filled": -7.73, "lowest_empty": -1.43}, "HSE06-D3(BJ)": {"highest_filled": -8.57, "lowest_empty": -1.24}}}}, "precursor_on_the_clean_surfaces": {"SiOCH": {"cell": "1.45 nm², 109 atoms before the gas, 1×1 k-points and 540 eV", "whole_molecule": {"shortest_distances_Å": {"its C to the face's H": 2.1}, "bader_charge_of_the_bound_molecule_e": 0.03, "binding_energy_eV": {"r²SCAN+rVV10": -0.84, "rev-vdW-DF2": -0.77, "optB88-vdW": -1.1, "HSE06-D3(BJ)": -0.97, "ωB97M-V": -0.9, "spread": "0.33 eV (39%)"}, "vibrations": "calculated", "desorption": {"log10_prefactor_per_second_at_250_C": 17.3, "log10_rate_constant_per_second": {"r²SCAN+rVV10": [8.6, 10.3, 11.4], "rev-vdW-DF2": [9.3, 10.9, 11.9], "optB88-vdW": [5.5, 7.8, 9.3], "HSE06-D3(BJ)": [7.0, 9.0, 10.3], "ωB97M-V": [7.8, 9.6, 10.8], "spread": [3.8, 3.1, 2.6]}}}, "fastest_reaction_by_r²SCAN+rVV10_at_250_C": {"equation": "O–H* + Ru(EtCp)₂ → O–Ru(EtCp)* + EtCpH", "doubts": ["Some of these results are doubtful; see the notes after them."], "sort": "exchange of its EtCp with the face's O–H", "lengths_at_its_top_Å": {"O–H, parting": 1.24, "H–C, forming": 1.35, "Ru–O, forming": 2.17}, "reaction_energy_with_the_by_product_in_the_gas_eV": {"r²SCAN+rVV10": 1.98, "rev-vdW-DF2": 1.89, "optB88-vdW": 1.57, "HSE06-D3(BJ)": 1.96, "ωB97M-V": 2.02, "spread": "0.45 eV (23%)"}, "desorption_barrier_of_the_by_product_eV": {"r²SCAN+rVV10": 1.73, "rev-vdW-DF2": 1.62, "optB88-vdW": 1.71, "HSE06-D3(BJ)": 1.57, "ωB97M-V": 1.57, "spread": "0.16 eV (9%)"}, "vibrations": "calculated", "log10_prefactor_per_second_at_250_C": 12.2, "notes_on_the_results": {"doubts": ["A stretch of its way has no located saddle, and a higher one may lie there."]}}, "log10_rate_of_the_fastest_reaction_per_site_per_second": {"r²SCAN+rVV10": [-18.6, -14.5, -11.5], "rev-vdW-DF2": [-17.8, -13.6, -10.9], "optB88-vdW": [-13.9, -10.6, -8.3], "HSE06-D3(BJ)": [-18.7, -14.3, -11.4], "ωB97M-V": [-19.5, -15.1, -12.5], "spread": [5.6, 4.5, 4.2]}}}, "inhibitor_on_the_clean_surfaces": {"Mo(110)": {"cell": "1.12 nm², 64 atoms before the gas, 3×3 k-points and 510 eV", "whole_molecule": {"shortest_distances_Å": {"its C to the face's Mo": 2.14}, "its_most_stretched_bond": "C–C, by 17%", "bader_charge_of_the_bound_molecule_e": -1.14, "binding_energy_eV": {"r²SCAN+rVV10": -4.51, "rev-vdW-DF2": -4.14, "optB88-vdW": -4.0, "spread": "0.51 eV (11%)"}, "vibrations": "calculated", "desorption": {"log10_prefactor_per_second_at_250_C": 18.9, "log10_rate_constant_per_second": {"r²SCAN+rVV10": [-34.8, -24.5, -17.6], "rev-vdW-DF2": [-30.3, -20.9, -14.5], "optB88-vdW": [-28.7, -19.6, -13.4], "spread": [6.1, 4.9, 4.2]}}}, "fastest_reaction_by_r²SCAN+rVV10_at_250_C": {"equation": "hexyne → C₆H₉* + H*, by C–H scission", "doubts": ["Some of these results are doubtful; see the notes after them."], "sort": "scission of one of its C–H bonds", "lengths_at_its_top_Å": {"C–H, parting": 1.64}, "bader_charge_of_the_gas's_atoms_at_its_end_e": -1.77, "barrier_eV": {"r²SCAN+rVV10": 0.53, "rev-vdW-DF2": 0.49, "optB88-vdW": 0.54, "spread": "0.05 eV (9%)"}, "top_eV": {"r²SCAN+rVV10": -3.98, "rev-vdW-DF2": -3.65, "optB88-vdW": -3.46, "spread": "0.52 eV (13%)"}, "reaction_energy_eV": {"r²SCAN+rVV10": -4.54, "rev-vdW-DF2": -4.16, "optB88-vdW": -4.0, "spread": "0.54 eV (12%)"}, "vibrations": "calculated", "log10_prefactor_per_second_at_250_C": 13.2, "notes_on_the_results": {"doubts": ["By r²SCAN+rVV10 at 250 °C its H could return within a second, so its rate holds only if that H is carried off.", "Its reaction energy is that of a lower form of the product, to which no way was calculated."]}}, "log10_rate_of_the_fastest_reaction_per_site_per_second": {"r²SCAN+rVV10": [5.5, 5.4, 5.4], "rev-vdW-DF2": [5.5, 5.4, 5.4], "optB88-vdW": [5.5, 5.4, 5.4], "spread": [0.0, 0.0, 0.0]}}}, "inhibitor_layers": {"Mo(110)": {"form": "a layer of C₆H₉ from hexyne, held by C–Mo bonds (hexyne → C₆H₉* + ½ H₂)", "molecules_in_the_cell": 5, "molecules_per_nm2": 3.3, "height_Å": 4.7, "bonds_to_the_face": {"C–Mo": {"for_each_molecule": 7.2, "mean_Å": 2.26}}, "share_of_the_face_hidden_from_above": 0.96, "widest_opening_from_above_Å": 0.9, "widest_opening_with_one_missing_Å": 2.6, "energy_of_adding_the_first_eV": {"r²SCAN+rVV10": -3.76, "rev-vdW-DF2": -3.53, "optB88-vdW": -3.39, "spread": "0.37 eV (10%)"}, "loss_by_H₂": {"equation": "C₆H₉* + H₂ → hexyne + H*", "doubts": ["Some of these results are doubtful; see the notes after them."], "top_eV": {"r²SCAN+rVV10": 0.5, "rev-vdW-DF2": 0.51, "optB88-vdW": 0.49, "spread": "0.02 eV (4%)"}, "note": "In r²SCAN+rVV10 its top is crossed far faster than this, and the rate is set by the escape of what leaves.", "reaction_energy_with_the_by_product_adsorbed_eV": {"r²SCAN+rVV10": -1.22, "rev-vdW-DF2": -1.0, "optB88-vdW": -1.0, "spread": "0.22 eV (18%)"}, "reaction_energy_with_the_by_product_in_the_gas_eV": {"r²SCAN+rVV10": 1.8, "rev-vdW-DF2": 1.67, "optB88-vdW": 1.59, "spread": "0.21 eV (12%)"}, "vibrations": "calculated", "log10_rate_per_molecule_per_second": {"r²SCAN+rVV10": [-17.2, -10.0, -5.6], "rev-vdW-DF2": [-13.1, -7.2, -4.3], "optB88-vdW": [-11.5, -6.4, -3.7], "spread": [5.7, 3.6, 1.9]}, "notes_on_the_results": {"doubts": ["Its path passes through a minimum at -1.17 eV in r²SCAN+rVV10, and its rate includes the wait there, with another state's vibrations standing in for that minimum's.", "One of its bonds parts where no saddle was located, so its saddle is that of another stage.", "Its saddle is very loose, or another motion's.", "The layer is crowded, in that its weakest molecule gains 1.1 eV less than a lone one in r²SCAN+rVV10. Any one molecule's loss can relieve that, so a fast loss may only thin the layer."]}}}, "SiOCH": {"no_layer": "No layer was built, since by r²SCAN+rVV10 the whole molecule leaves within a second even at 100 °C, and no reaction that was found would leave a lasting product within an hour at 1 kPa and up to 400 °C."}}, "precursor_on_a_full_layer": {"Mo(110)": {"cell": "1.54 nm², with 163 atoms in the slab and its layer, 2×2 k-points and a cutoff of 510 eV", "not_searched": ["No attack on the inhibitor was searched, since none of the usual sorts suits it and this precursor."], "whole_molecule": {"shortest_distances_Å": {"its Ru to an inhibitor's H": 3.15}, "height_of_its_Ru_above_the_undisturbed_layer's_highest_heavy_atom_Å": 3.1, "bader_charge_of_the_bound_molecule_e": 0.0, "binding_energy_eV": {"r²SCAN+rVV10": -0.81, "rev-vdW-DF2": -0.7, "optB88-vdW": -0.98, "spread": "0.28 eV (35%)"}, "vibrations": "estimated", "desorption": {"log10_prefactor_per_second_at_250_C": 18.2, "log10_rate_constant_per_second": {"r²SCAN+rVV10": [9.9, 11.5, 12.6], "rev-vdW-DF2": [11.2, 12.6, "at once"], "optB88-vdW": [7.9, 9.9, 11.2], "spread": [3.3, 2.7, null]}}}, "fastest_reaction_by_r²SCAN+rVV10_at_250_C": {"equation": "Ru(EtCp)₂ → C₁₄H₁₇Ru* + H*, by C–H scission", "doubts": ["Some of these results are doubtful; see the notes after them."], "sort": "scission of one of its C–H bonds", "lengths_at_its_top_Å": {"C–H, parting": 1.54}, "barrier_eV": {"r²SCAN+rVV10": 2.12, "rev-vdW-DF2": 2.18, "optB88-vdW": 2.22, "spread": "0.10 eV (5%)"}, "reaction_energy_eV": {"r²SCAN+rVV10": 0.15, "rev-vdW-DF2": 0.45, "optB88-vdW": 0.23, "spread": "0.30 eV (200%)"}, "vibrations": "estimated", "log10_prefactor_per_second_at_250_C": 12.6, "notes_on_the_results": {"doubts": ["By r²SCAN+rVV10 at 250 °C its H could return within a second, so its rate holds only if that H is carried off.", "Its saddle wasn't followed down to the reactants and the products.", "The search moved inhibitors by up to 1.8 Å across the face, and the energies include that. No barrier to those moves was calculated, so the layer may block more than this shows."]}}, "log10_rate_of_the_fastest_reaction_per_site_per_second": {"r²SCAN+rVV10": [-15.5, -12.9, -11.1], "rev-vdW-DF2": [-17.5, -14.5, -12.4], "optB88-vdW": [-14.7, -12.2, -10.5], "spread": [2.8, 2.3, 1.9]}}}, "precursor_on_a_layer_with_one_molecule_missing": {"Mo(110)": {"cell": "1.54 nm², with 148 atoms in the slab and its layer, 2×2 k-points and a cutoff of 510 eV", "not_searched": ["No attack on the inhibitor was searched, since none of the usual sorts suits it and this precursor."], "whole_molecule": {"shortest_distances_Å": {"its C to an inhibitor's H": 2.54}, "height_of_its_Ru_above_the_undisturbed_layer's_highest_heavy_atom_Å": 2.6, "bader_charge_of_the_bound_molecule_e": -0.01, "binding_energy_eV": {"r²SCAN+rVV10": -0.72, "rev-vdW-DF2": -0.62, "optB88-vdW": -0.87, "spread": "0.25 eV (35%)"}, "vibrations": "estimated", "desorption": {"log10_prefactor_per_second_at_250_C": 18.2, "log10_rate_constant_per_second": {"r²SCAN+rVV10": [11.0, 12.4, "at once"], "rev-vdW-DF2": [12.2, "at once", "at once"], "optB88-vdW": [9.1, 10.9, 12.1], "spread": [3.1, null, null]}}}, "fastest_reaction_by_r²SCAN+rVV10_at_250_C": {"equation": "Ru(EtCp)₂ → C₁₄H₁₇Ru* + H*, by C–H scission", "doubts": ["Some of these results are doubtful; see the notes after them."], "sort": "scission of one of its C–H bonds", "lengths_at_its_top_Å": {"C–H, parting": 1.52}, "barrier_eV": {"r²SCAN+rVV10": 0.73, "rev-vdW-DF2": 0.75, "optB88-vdW": 0.84, "spread": "0.11 eV (15%)"}, "reaction_energy_eV": {"r²SCAN+rVV10": -1.13, "rev-vdW-DF2": -0.88, "optB88-vdW": -1.02, "spread": "0.25 eV (22%)"}, "vibrations": "estimated", "log10_prefactor_per_second_at_250_C": 13.1, "notes_on_the_results": {"doubts": ["By r²SCAN+rVV10 at 250 °C its H could return within a second, so its rate holds only if that H is carried off."]}}, "log10_rate_of_the_fastest_reaction_per_site_per_second": {"r²SCAN+rVV10": [0.7, 0.3, 0.0], "rev-vdW-DF2": [-0.9, -1.0, -1.0], "optB88-vdW": [1.1, 0.6, 0.4], "spread": [2.0, 1.6, 1.4]}}}, "comparison": {"about": "These are calculated steps on ideal slabs, and no forecast of whether or where a film grows, even where the methods agree. A rule that we built on such steps called 22 of 50 published cases of selective deposition rightly (44%), where always saying “no selectivity” gets 25. What follows comes from the same states as the rates above. The precursor's uptake is how often an empty site gains it for at least a second. Where the bound molecule stays that long, every collision is assumed to count, less any that a calculated saddle before that state turns back. Otherwise it's the collisions times the chance of its likeliest reaction that leaves its central atom there. It has a range where a product can fall back or carry that atom off, or where the whole molecule, if it ignored its neighbours, would fill most sites but leaves within a second, as the further step that uses that state up takes a second or no time. Where r²SCAN+rVV10 has a by-product leave within that second, its calculated exit is the further step, and gives no range. By our own criterion the inhibitor stays where a lone molecule takes the layer's form within 100 s at 100 Pa, and then can't return to the gas within a second. A form that loses an H to a metal, or an acidic one to a bare metallic nitride's N or a metal's adsorbed O (whose hop to the metal is assumed), stays instead unless it's over 0.2 eV uphill in free energy, with that H adsorbed or gone as H₂ at 0.1 Pa, and always where we lack the H's energy. The layer is then taken to be complete, unless heat removes one of its molecules, or takes one over the top of a scission on a metal (other than a β hydrogen's), within a second, which may only thin it, and the precursor then has no rate. Nor has it where a form that wouldn't last crosses such a top, or loses one of two fragments other than H, sooner than it returns to the gas. Otherwise, where no form stays the surface is taken to be clean, though a few molecules may still break there, and where only another form does, whose layer wasn't calculated, the precursor has no rate. A layer is full by our own cut-off on what a further molecule gains, and a missing molecule's site is as it was before the inhibitor came. Further bonds, cross-links and reactions of a molecule's leftover ligands are left out, and only a few sorts of loss were searched. A form that has given off a by-product is assumed not to return, though on a hydroxylated oxide it might, by taking a neighbouring OH's proton.", "the_inhibitor's_fate": {"Mo(110)": {"note": "These leave out its decomposition, which has no calculated rate.", "r²SCAN+rVV10": ["stays unless it decomposes", "stays unless it decomposes", "stays unless it decomposes"], "rev-vdW-DF2": ["stays unless it decomposes", "stays unless it decomposes", "stays unless it decomposes"], "optB88-vdW": ["stays unless it decomposes", "stays unless it decomposes", "stays unless it decomposes"]}, "SiOCH": {"r²SCAN+rVV10": ["reacts too slowly to stay", "reacts too slowly to stay", "reacts too slowly to stay"], "rev-vdW-DF2": ["reacts too slowly to stay", "reacts too slowly to stay", "reacts too slowly to stay"], "optB88-vdW": ["reacts too slowly to stay", "reacts too slowly to stay", "reacts too slowly to stay"], "HSE06-D3(BJ)": ["reacts too slowly to stay", "reacts too slowly to stay", "reacts too slowly to stay"], "ωB97M-V": ["reacts too slowly to stay", "reacts too slowly to stay", "reacts too slowly to stay"]}}, "log10_of_the_precursor's_uptake_on_Mo(110)_over_that_on_SiOCH": {"without the inhibitor": {"r²SCAN+rVV10": ["18.8 to 22.8", 18.6, 15.6], "rev-vdW-DF2": ["19.1 to 22.0", 17.8, 15.0], "optB88-vdW": ["14.4 to 18.1", 14.7, 12.4], "spread": [4.7, 3.9, 3.2]}}, "at_250_C": {"the inhibitor": "By r²SCAN+rVV10, on Mo(110) the inhibitor stays unless it decomposes, and on SiOCH it reacts too slowly to stay. On Mo(110) one more molecule would still lower the free energy, by about 0.7 eV, so a real layer may be denser, and may block better. On Mo(110) no rate is given for the layer's loss by heat.", "without the inhibitor": "By r²SCAN+rVV10, on Mo(110) the precursor binds by 3.4 eV and stays, and is assumed to be taken up at every collision, which is an upper limit, as any barrier on its way in is left out. On Mo(110) its bound state already has a bond far longer than in the gas, and so is partly reacted. On SiOCH the precursor is taken up by reacting (O–H* + Ru(EtCp)₂ → O–Ru(EtCp)* + EtCpH), at under 10^-10 s⁻¹. On SiOCH part of that reaction's way has no calculated top, so the rate may be too high. Its calculated uptake is at least tenfold faster on Mo(110) by all 3 methods."}}, "run_times": {"about": "Measured hours of all the calculations that this pair draws on, most of which other records share. A card is a GPU.", "programs": ["dft", "dft", "PET-MAD-S 1.6.0", "simple-dftd3 1.7"], "r²SCAN+rVV10": {"core_hours": 1172.24, "card_hours": 0.74}, "rev-vdW-DF2": {"core_hours": 139.24}, "optB88-vdW": {"core_hours": 151.46}, "HSE06-D3(BJ)": {"core_hours": 0.17, "card_hours": 0.06}, "ωB97M-V": {"core_hours": 0.42, "card_hours": 0.14}, "searches, and other runs": {"core_hours": 378.55, "card_hours": 0.19}}}